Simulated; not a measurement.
{"formula": "C8H8BF2LiN2O4", "space_group": "P2_1/m", "property": "surface energy and band edges", "of": {"face": "(1 1 0)", "terminations": ["F, with H (out of CH2) at 0.82 Å, BO (out of BOF) at 1.33 Å, F (out of NF) at 1.79 Å, C at 1.88 Å, H at 1.96 Å, COH (out of COH3) at 2.15 Å, CO (out of COH) at 2.40 Å and C2H at 2.62 Å beneath it as cut", "H (out of COH), with 2 H (out of COH3) at 0.21 Å, N (out of NF) at 0.57 Å, C at 0.69 Å, F at 0.88 Å, C at 1.16 Å, CH (out of CH2) at 1.46 Å, CH2 at 1.72 Å, C at 2.04 Å, BO (out of BOF) at 2.21 Å and C at 2.51 Å beneath it as cut"]}, "method": {"name": "r²SCAN+rVV10 on a slab, with HSE06 for the band edges that are marked so", "program": "dft", "known_error": "In our tests on ten faces, ionisation energies were on average 0.4 eV off in HSE06 and 0.8 in r²SCAN, and up to 1.1 and 1.7 too low (MgO), and seven faces' affinities 0.3 and 0.4 eV off on average, and up to 0.9 and 1.2; the surface energy is untested."}, "notes": ["The band edges are the crystal's own, and leave out the face's states in the gap, which either side may hold.", "The cut isn't flat, but goes round some atoms.", "The cut breaks 2.0 Li–F (2.20 Å) and 1.0 Li–N (2.10 Å) bonds per nm², for the two new faces together.", "The slab's two sides differ, so its energy and stress are their means, and any pair of numbers is in the order of the terminations.", "The slab is bare and stoichiometric. A learned potential (PET-OMat) chose its cut and starting positions, from which r²SCAN+rVV10 relaxed it, with its middle held. A reconstruction may have been missed.", "The remaining notes are on the crystal's structure and ground state.", "The gap in r²SCAN+rVV10 is typically 20 to 30% too narrow, by our tests."], "caution": "The crystal's structure or ground state is in some doubt; see the notes after the results.", "structure": {"cell": {"a": 6.195, "b": 15.369, "c": 6.029, "beta": 115.08}, "sites": [["Li", "2e", 0.1846, 0.25, 0.4285], ["B", "2e", 0.6415, 0.25, 0.9575], ["C", "4f", 0.0764, 0.6089, 0.3712], ["C", "4f", 0.1105, 0.5275, 0.03], ["C", "4f", 0.2271, 0.5539, 0.3006], ["C", "4f", 0.4305, 0.2002, 0.1634], ["O", "4f", 0.3341, 0.1568, 0.2631], ["O", "4f", 0.4493, 0.6729, 0.956], ["N", "4f", 0.0425, 0.1524, 0.571], ["H", "4f", 0.0667, 0.5854, 0.9148], ["H", "4f", 0.2443, 0.0092, 0.9956], ["H", "4f", 0.2696, 0.4957, 0.4158], ["H", "4f", 0.393, 0.5895, 0.3446], ["F", "2e", 0.5485, 0.25, 0.7046], ["F", "2e", 0.8874, 0.25, 0.0605]], "relaxed_in": "r²SCAN+rVV10", "starting_structure": "a measured one from the Crystallography Open Database", "slab": {"atoms": 156, "thickness_A": 15.8, "surface_cell": {"a": 6.03, "b": 16.57, "gamma": 80.9}}}, "values": {"mean_surface_energy_J_per_m2": 0.22, "ionisation_energy_eV": [7.98, 7.56], "electron_affinity_eV": [3.77, 3.35], "ionisation_energy_hse06_eV": [8.88, 8.45], "electron_affinity_hse06_eV": [3.29, 2.87], "filled_surface_states_above_valence_top_eV": 0.95, "empty_surface_states_below_conduction_bottom_eV": 0.67, "mean_tensile_surface_stress_averaged_over_directions_N_per_m": 0.0, "outer_atoms_move_out_from_slab_middle_A": [{"F": 0.0}, {"H": 0.1}]}, "ground_state": {"method": "r²SCAN+rVV10", "program": "dft", "energy_above_hull_meV_per_atom": 227, "magnetic_order": "none"}, "notes_on_the_results": {"notes": ["The remaining notes are on the crystal's structure and ground state.", "Its volume ends 6% smaller than in the measured structure from which it began."]}, "run_times": {"this_property": ["The learned potential PET-OMat, first guess at the structure, which DFT may not use (52 atoms): 14 s on 4 vCPUs (Intel Xeon).", "The learned potential PET-OMat, screening and relaxations of candidate slabs, 4 runs: from 4.5 min (at most 128 atoms, 1 face) to 21 min (at most 200 atoms, 8 faces) on 16 vCPUs, summing to 44 min.", "r²SCAN+rVV10 relaxation in a fixed cell, 6 runs (cell with vacuum): from 30 s (104 atoms, 3 k-points, 9 steps) to 1.8 min (104 atoms, 9 k-points, 8 steps) on 16 vCPUs, summing to 5.6 min.", "r²SCAN+rVV10 single point, 14 runs: from 7 s (104 atoms, 2 k-points, cell with vacuum) to 1.9 min (156 atoms, 8 k-points, cell with vacuum) on 16 vCPUs, summing to 9.1 min.", "r²SCAN+rVV10 single point with band energies, 5 runs: from 6 s (52 atoms, 12 k-points, bands at 1 k-point) to 3.0 min (156 atoms, 8 k-points, bands at 14 k-points, cell with vacuum) on 16 vCPUs, summing to 6.4 min.", "HSE06 single point with band energies (52 atoms, 12 k-points, bands at 1 k-point): 28 s on 16 vCPUs (Intel Xeon).", "HSE06 single point, 3 runs (cell with vacuum): from 30 s (52 atoms, 4 k-points) to 1.9 min (104 atoms, 2 k-points) on 16 vCPUs (Intel Xeon), summing to 3.8 min.", "Together these used 19 vCPU-hours.", "These runs were for 3 cuts of its faces together."]}}